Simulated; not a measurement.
{"formula": "CaLu2O4", "space_group": "Pnma", "property": "point defect", "of": {"defect": "N on O's site", "site": ["O", "4c", 0.2866, 0.25, 0.8185]}, "method": {"name": "r²SCAN supercell at one k-point, searched from several starting structures in PBEsol, corrected for its size, and set against HSE06's band edges", "program": "VASP 6.6.1, with our DFT code for the band edges and the permittivity, and pydefect 0.10.1 for the correction", "known_error": "Twenty-four acceptors' levels were 0.26 eV from measured ones on average, and mostly too deep; formation energies were 0.5 eV off for Schottky and Frenkel pairs, nearly all in halides, and a like calculation of neutral oxygen vacancies was 0.8 eV off."}, "notes": ["The remaining notes are on the crystal's structure and ground state.", "The gap in r²SCAN is typically 20 to 30% too narrow, by our tests."], "caution": "Some of these results are doubtful; see the notes after them.", "structure": {"cell": {"a": 9.692, "b": 3.285, "c": 11.549}, "sites": [["Ca", "4c", 0.2454, 0.25, 0.1489], ["Lu", "4c", 0.0769, 0.25, 0.8895], ["Lu", "4c", 0.0786, 0.25, 0.3876], ["O", "4c", 0.0781, 0.25, 0.5801], ["O", "4c", 0.2866, 0.25, 0.8185], ["O", "4c", 0.3685, 0.25, 0.5214], ["O", "4c", 0.491, 0.25, 0.2858]], "relaxed_in": "r²SCAN", "starting_structure": "a measured one from the Crystallography Open Database"}, "values": {"stable_charges": null, "transition_levels": null, "formation_energy_with_fermi_level_at_valence_band_top_eV": null, "formation_energy_with_fermi_level_in_mid_gap_eV": null}, "ground_state": {"method": "r²SCAN", "program": "our DFT code", "energy_above_hull_meV_per_atom": 32, "magnetic_order": "none"}, "notes_on_the_results": {"notes": ["Charges from +3 to −1 were calculated, in a supercell of 84 atoms whose images lie 9.7 Å apart. There, at one mean-value k-point, away from Γ, VASP relaxed 19 defect structures with PBEsol, and then, with r²SCAN, the best at each charge that the defect held. A relaxation stops, often at its first step in the second functional, once it is predicted to gain under 4 meV more in the first or 8 meV in the second, and that gain is counted. One that runs out of steps may have up to 50 meV left. The size correction (after Kumagai and Oba) uses a static permittivity of 18 to 48 by axis. Of three sites it is on the one that is lowest at a charge of −1, by 0.13 and 0.47 eV in PBEsol. Its other charges were started only there, and on another site its levels may differ. Of the four sites that O has, only three were calculated.", "The band edges are HSE06's, by our DFT code, 5.3 eV apart. Aligned by the mean electrostatic potential, HSE06's valence-band top lies 0.94 eV below r²SCAN's, and its conduction-band bottom 0.35 eV above r²SCAN's, whose gap is 4.05 eV with the supercell's settings. Unless it is said below, a deep level stays put while those edges move, so its depth changes by that edge's shift.", "The defect's levels aren't settled, since r²SCAN puts Lu's 4f levels so high that they make much of the valence-band top, and would take a hole that belongs elsewhere.", "What follows is what came out all the same, and none of it is settled. As the Fermi level rises through the gap, the defect's charge goes from +3 to +2, then 0, then −1. (+3/+2) lies 1.01 eV above the valence-band top and 4.34 eV below the conduction-band bottom. (+2/0) lies 1.08 eV above the valence-band top and 4.27 eV below the conduction-band bottom. It takes more than one electron at once (negative U), and there the charge +1 lies 0.36 eV higher. (0/−1) lies 1.97 eV above the valence-band top and 3.38 eV below the conduction-band bottom.", "At a charge of −1, it has 3 Lu at 2.17 to 2.21 Å and 2 Ca at 2.49 Å, where O had 3 Lu at 2.19 to 2.25 Å and 2 Ca at 2.57 Å. At a charge of 0, with one unpaired electron and 65% of the atoms' spin on one N, it has 3 Lu at 2.23 to 2.31 Å and 2 Ca at 2.53 Å, where O had 3 Lu at 2.19 to 2.25 Å and 2 Ca at 2.57 Å. At a charge of +2, with one unpaired electron and 82% of the atoms' spin on one N and one O, it has 1 O at 1.38 Å, 2 Lu at 2.36 to 2.44 Å and 2 Ca at 2.53 to 2.58 Å, where O had 3 Lu at 2.19 to 2.25 Å and 2 Ca at 2.57 Å (of which 1 Lu is now 2.51 Å away), and lies 0.4 Å off the site, and one O atom has moved 1.3 Å towards the defect's site. At a charge of +3, with two unpaired electrons and 80% of the atoms' spin on one N and one O, it has 1 O at 1.28 Å and 2 Ca at 2.60 to 2.67 Å, where O had 3 Lu at 2.19 to 2.25 Å and 2 Ca at 2.57 Å (of which 3 Lu are now 2.47 to 2.54 Å away), and lies 0.3 Å off the site, and one O atom has moved 1.5 Å towards the defect's site.", "Formation energy, not settled: 1.33 eV with the Fermi level in mid-gap (−1.13 eV at the valence-band top and −1.34 eV at the conduction-band bottom), under the conditions of growth that favour the defect most, with chemical potentials, counted from the elements at 0 K, of −1.03 eV for N and −4.36 eV for O, in equilibrium with N₂ gas at 1000 K and 1 bar, solid Lu₂O₃ from the Materials Project and solid LuN from the Materials Project. Where the energy is below zero, the defect would form until it had moved the Fermi level. These energies put the crystal 32 meV per atom above its competing phases of other formulas, so it is taken as level with them, which narrows the chemical potentials' range or fixes them.", "At a charge of 0 the defect can capture an electron from the conduction-band bottom, which frees 3.38 eV. Its luminescence isn't settled, since its levels aren't, so these numbers are only for information. The atoms then move, by 2.6 amu^½ Å in mass-weighted distance, and give 1.06 eV to phonons, so the emission peaks at 2.32 eV. Of that relaxation, 0.40 eV is the correction for the cell's size, mostly for the ions' polarisation beyond it. The motion and its forces are only those within the cell. By the forces that set off that motion, the phonons' mean energy is 51 meV, and so the Huang–Rhys factor is 21. That makes the band 0.55 eV wide at half its height in the cold, and 0.63 eV at 300 K. The two states' parabolas cross 1.3 eV up, which is the classical barrier to capture without light. Any error in HSE06's gap passes into these energies.", "No charge more positive than +3 was calculated, though it may reach one, so a level may be missing, and the formation energy too high. Each charge's spin was chosen at a k-point that splits degenerate levels, and in PBEsol unless another came close there, so a higher one may be the true one. Only the nearest neighbours are listed, so longer bonds may be left out."]}, "run_times": {"this_property": ["Our DFT code, r²SCAN single point (28 atoms, 24 k-points): 21 s on 4 vCPUs (Intel Xeon 6975P-C).", "Our DFT code, HSE06 single point (28 atoms, 12 k-points): 70 s on 16 vCPUs (Intel Xeon).", "Our DFT code, r²SCAN single point with band energies (28 atoms, 81 k-points, bands at 4 k-points): 30 s on 4 vCPUs (Intel Xeon 6975P-C).", "Our DFT code, r²SCAN DFPT Γ-point phonons, permittivity and Born charges with their ground state (28 atoms, 24 k-points, further k-points of its own for the field's response): 1.8 min on 16 vCPUs (AMD EPYC).", "pydefect, finite-size charge corrections, 22 runs: 2 to 5 s each on 4 vCPUs, summing to 69 s.", "Its runs, timed or not, include those on the perfect crystal, and any on an element, but not those behind its hull of competing phases."]}}